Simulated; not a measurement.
{"material": "amorphous SiO₂/largely crystalline HfO₂ with an oxide layer of 75% Na and 25% Tb", "family": "dipole layers between amorphous silica and largely crystalline hafnia", "design": {"dopant": "Na", "codopant": "Tb", "share": 25}, "added_cations_1e14_per_cm2": {"Na": 5.44, "Tb": 1.81}, "method": "Learned potentials made this structure. NEP89 quenched the two films, and PET-MAD relaxed them, and then, with every mass set to 25 u, melted the middle of the stack at 5000 K, held it at 3200 K for 4.5 ps, cooled it to 1400 K in 9 ps and then to 100 K, and relaxed it. r²SCAN in our DFT code at 500 eV (PAW, Γ point, dipole correction) then relaxed it for up to 12 steps, towards 0.12 eV/Å. Atoms tagged 0 stayed where the potentials put them, and those tagged 2 moved as one body. The undoped stacks' and crystalline oxides' values were calculated beforehand in our DFT code, with the same PAW files. A threshold shift is the vacuum step of a blank, which is the same stack with a layer of HfO₂, less this stack's. The learned potential is poor for open 4f shells, so it melted Y in place of Tb, and only the DFT relaxation tells the two apart. There Tb is trivalent, with its 4f electrons held in the core, so their levels are left out of the gap.", "check_against_measurements": "This method missed its check: for six elements, differences between mean shifts were 0.32 V off, where 0.25 was allowed and predicting no change gives 0.44. That supports a large change's direction, and not its size. The other quantities are unchecked. No measured shift was compared for Na. No measured shift was compared for Tb.", "limits": "There is no silicon channel, gate metal or fixed charge, and the layer was put at the interface by hand. The potentials have no explicit long-range electrostatics. PET-MAD's energies favour large dipoles more than r²SCAN's do, so it probably exaggerates differences between layers. The slab's free faces can set its gap. The melt's height is fixed by an assumed volume for each oxide, which the added thickness mostly repeats.", "note": "This is one small glass. Its step scatters from glass to glass by 0.6 to 1.2 V, depending on the layer, so only the mean of many is a prediction. A state's shares are as our DFT code divides it among the atoms, and another division would give other shares.", "caution": "Some of these results are doubtful; see the notes after them.", "zero_of_the_shifts": "The blank only adds HfO₂ to HfO₂, which should shift nothing, yet its vacuum step lies 0.26 ± 0.05 V from that of the stack with no layer, for an unknown cause. So the zero of these shifts is unsure by about that much, and those from the blank were mostly more negative than the measured ones.", "threshold_shift_of_all_cells_V": {"mean": -1.317, "standard_error": 0.083, "cells": 126, "mean_from_the_stack_with_no_layer": -1.059}, "r2SCAN": {"vacuum_step_hafnia_less_silica_eV": -0.258, "slab_gap_eV": 4.172, "highest_filled_state_shares": {"Si": 0.0, "O": 0.95, "Hf": 0.04, "Na": 0.01, "Tb": 0.0}, "lowest_empty_state_shares": {"Si": 0.05, "O": 0.58, "Hf": 0.18, "Na": 0.11, "Tb": 0.08}, "threshold_shift_V": -1.763, "largest_force_left_eV_per_angstrom": 0.245, "dopants": {"Na": {"effective_coordination_number": 4.38, "oxygen_bond_angstrom": 2.35, "share_of_its_oxygens_on_Si": 0.54, "share_of_its_oxygens_on_Hf": 0.62}, "Tb": {"effective_coordination_number": 5.48, "oxygen_bond_angstrom": 2.253, "share_of_its_oxygens_on_Si": 0.33, "share_of_its_oxygens_on_Hf": 0.67}}, "Si_O_Si_bridges": 44, "oxygens_on_one_Si": 8, "O_O_bonds": 0}, "structure_from_the_learned_potentials": {"cell_angstrom": [10.5, 10.5, 28.0], "elements": "Si O O Si O O Si O O O O O O O O O O O Si Si O Si O O O O Si Si O O Si O O Si Si O Si O Si Si O O O O Si Si O O O O O O O Si Si O O O Si Si Si O O Si O O O Si O O O Si O Hf Hf O Hf O O O Hf O O Hf O O O O O O Hf Hf Hf O O O O Hf O Hf Hf O O Hf Hf O O Hf O Hf Hf O Hf O Hf O Hf O O O O O Hf O O Hf O O O Hf O O O O O O O O O O O Hf O Hf Na O O O O Tb Na Na O Na Na Tb O Na", "tags": "11011001011100100110111101100100010001010000011110010010001101101000101011122212211221222112121122221112122112222112111122112212112121122122111211111111111111", "positions_angstrom": [[4.41, 10.437, 11.426], [3.657, 6.609, 9.743], [6.627, 9.704, 5.275], [0.07, 0.812, 11.24], [9.153, 6.228, 11.475], [6.718, 4.893, 7.469], [4.509, 2.993, 8.182], [5.893, 2.922, 9.039], [7.6, 8.615, 7.567], [1.218, 1.336, 12.248], [5.692, 6.713, 11.777], [6.728, 8.248, 10.113], [5.556, 5.339, 5.132], [1.045, 4.351, 5.793], [4.14, 9.963, 9.834], [8.348, 3.036, 8.132], [1.243, 9.675, 5.406], [7.526, 4.65, 10.076], [2.137, 4.438, 11.906], [0.204, 8.68, 6.183], [3.214, 7.339, 12.263], [6.499, 8.154, 11.741], [5.583, 9.482, 11.995], [1.139, 5.68, 11.832], [4.457, 6.346, 7.252], [9.374, 0.155, 12.08], [4.109, 6.406, 11.392], [7.862, 9.688, 6.352], [9.864, 2.401, 6.096], [1.741, 3.513, 10.626], [4.021, 10.445, 8.292], [7.293, 3.114, 5.684], [2.915, 6.08, 5.159], [0.464, 3.314, 9.665], [3.371, 5.82, 8.314], [4.822, 3.277, 6.603], [7.117, 3.914, 8.713], [0.785, 10.249, 10.148], [1.555, 5.878, 6.048], [8.856, 5.571, 10.032], [3.652, 4.265, 8.732], [3.831, 10.454, 5.171], [1.917, 5.953, 7.63], [3.85, 1.557, 8.381], [6.113, 4.17, 6.13], [2.07, 0.38, 13.285], [8.603, 6.731, 8.944], [2.223, 3.745, 13.328], [4.909, 1.439, 11.617], [1.891, 1.73, 6.024], [5.171, 9.845, 7.31], [10.098, 2.081, 10.303], [8.015, 0.734, 6.841], [0.844, 2.901, 6.529], [0.155, 6.914, 11.604], [9.223, 9.119, 5.674], [2.683, 10.059, 7.456], [0.941, 3.118, 8.142], [0.039, 9.028, 9.382], [7.91, 8.192, 9.059], [2.395, 0.167, 5.97], [3.768, 4.796, 11.664], [0.162, 7.913, 12.802], [8.362, 2.306, 6.662], [0.512, 7.654, 10.157], [4.749, 7.971, 5.253], [0.517, 7.113, 5.791], [4.431, 6.442, 5.637], [8.975, 9.275, 9.628], [0.293, 8.938, 7.79], [10.108, 4.679, 9.618], [5.069, 9.499, 5.711], [1.004, 9.972, 14.065], [9.26, 3.926, 17.441], [9.163, 0.562, 17.044], [3.682, 9.158, 21.049], [4.8, 7.41, 21.337], [6.164, 0.407, 22.81], [10.286, 7.332, 19.112], [3.681, 5.663, 21.049], [4.797, 0.408, 21.335], [2.338, 7.464, 19.156], [10.023, 9.197, 17.299], [7.463, 9.152, 22.438], [3.682, 2.161, 21.047], [10.461, 5.626, 17.16], [8.932, 5.656, 21.049], [6.209, 2.153, 20.851], [8.607, 0.402, 22.86], [8.163, 5.073, 16.079], [9.269, 7.32, 17.096], [2.214, 9.157, 22.442], [1.236, 5.695, 18.805], [3.358, 3.91, 22.861], [8.939, 0.153, 15.146], [5.065, 4.001, 19.242], [8.607, 3.901, 22.859], [4.797, 3.911, 21.335], [8.612, 7.404, 22.866], [7.46, 2.152, 22.436], [9.453, 9.292, 13.792], [7.524, 0.058, 18.072], [7.734, 8.316, 12.748], [2.212, 2.159, 22.437], [3.585, 7.524, 17.601], [0.916, 3.909, 22.811], [8.934, 9.152, 21.048], [1.094, 9.211, 18.679], [10.43, 2.24, 17.067], [10.051, 7.404, 21.341], [10.047, 3.904, 21.336], [0.963, 9.147, 20.858], [7.462, 5.653, 22.438], [2.248, 0.339, 18.74], [6.164, 9.187, 18.646], [3.364, 7.411, 22.868], [1.298, 2.083, 18.709], [7.513, 7.351, 18.12], [10.234, 0.522, 19.112], [7.665, 4.159, 18.666], [6.21, 9.15, 20.854], [6.17, 7.404, 22.811], [3.742, 3.937, 17.679], [2.542, 2.491, 17.088], [6.166, 3.907, 22.809], [2.212, 5.659, 22.441], [2.336, 3.938, 19.148], [0.959, 2.152, 20.853], [5.43, 5.313, 16.986], [6.545, 3.84, 15.954], [6.21, 5.654, 20.853], [2.201, 8.719, 16.952], [0.96, 5.653, 20.855], [10.318, 3.935, 19.185], [9.168, 7.798, 15.18], [3.358, 0.41, 22.86], [8.931, 2.152, 21.045], [4.995, 8.909, 17.109], [0.92, 7.404, 22.816], [0.916, 0.409, 22.811], [5.146, 0.332, 19.218], [6.402, 5.698, 18.753], [5.063, 7.331, 19.188], [10.048, 0.403, 21.336], [1.397, 2.598, 15.167], [7.9, 2.425, 16.763], [3.07, 1.247, 14.201], [3.04, 10.073, 12.206], [2.763, 5.692, 17.226], [4.252, 2.832, 13.177], [7.298, 0.845, 11.524], [3.593, 0.394, 16.818], [5.951, 3.654, 14.147], [2.055, 7.893, 14.096], [8.092, 6.26, 13.874], [6.464, 2.038, 18.653], [5.22, 2.638, 16.929], [2.517, 8.556, 10.593]]}, "structure_after_r2SCAN": {"cell_angstrom": [10.5, 10.5, 28.0], "elements": "Si O O Si O O Si O O O O O O O O O O O Si Si O Si O O O O Si Si O O Si O O Si Si O Si O Si Si O O O O Si Si O O O O O O O Si Si O O O Si Si Si O O Si O O O Si O O O Si O Hf Hf O Hf O O O Hf O O Hf O O O O O O Hf Hf Hf O O O O Hf O Hf Hf O O Hf Hf O O Hf O Hf Hf O Hf O Hf O Hf O O O O O Hf O O Hf O O O Hf O O O O O O O O O O O Hf O Hf Na O O O O Tb Na Na O Na Na Tb O Na", "tags": "11011001011100100110111101100100010001010000011110010010001101101000101011122212211221222112121122221112122112222112111122112212112121122122111211111111111111", "positions_angstrom": [[4.344, 10.441, 11.407], [3.644, 6.633, 9.724], [6.627, 9.704, 5.275], [-0.019, 0.922, 11.156], [9.152, 6.244, 11.468], [6.718, 4.893, 7.469], [4.509, 2.993, 8.182], [5.886, 2.937, 9.031], [7.6, 8.615, 7.567], [1.156, 1.437, 12.153], [5.704, 6.752, 11.727], [6.585, 8.364, 10.042], [5.556, 5.339, 5.132], [1.045, 4.351, 5.793], [4.108, 9.942, 9.82], [8.348, 3.036, 8.132], [1.243, 9.675, 5.406], [7.532, 4.634, 10.086], [2.118, 4.541, 11.875], [0.204, 8.68, 6.183], [3.224, 7.382, 12.24], [6.43, 8.248, 11.674], [5.431, 9.457, 12.063], [1.133, 5.786, 11.819], [4.457, 6.346, 7.252], [9.267, 0.328, 12.0], [4.12, 6.456, 11.364], [7.862, 9.688, 6.352], [9.864, 2.401, 6.096], [1.718, 3.634, 10.592], [4.021, 10.445, 8.292], [7.293, 3.114, 5.684], [2.915, 6.08, 5.159], [0.443, 3.412, 9.634], [3.371, 5.82, 8.314], [4.822, 3.277, 6.603], [7.117, 3.914, 8.713], [0.699, 10.322, 10.104], [1.555, 5.878, 6.048], [8.824, 5.599, 10.026], [3.652, 4.265, 8.732], [3.831, 10.454, 5.171], [1.917, 5.953, 7.63], [3.85, 1.557, 8.381], [6.113, 4.17, 6.13], [1.982, 0.449, 13.177], [8.488, 6.766, 8.982], [2.174, 3.849, 13.292], [4.797, 1.452, 11.579], [1.891, 1.73, 6.024], [5.171, 9.845, 7.31], [10.056, 2.207, 10.25], [8.015, 0.734, 6.841], [0.844, 2.901, 6.529], [0.13, 6.987, 11.55], [9.223, 9.119, 5.674], [2.683, 10.059, 7.456], [0.941, 3.118, 8.142], [-0.018, 9.072, 9.366], [7.835, 8.242, 9.078], [2.395, 0.167, 5.97], [3.762, 4.853, 11.642], [0.143, 8.054, 12.684], [8.362, 2.306, 6.662], [0.483, 7.687, 10.093], [4.749, 7.971, 5.253], [0.517, 7.113, 5.791], [4.431, 6.442, 5.637], [8.928, 9.283, 9.641], [0.293, 8.938, 7.79], [10.1, 4.782, 9.53], [5.069, 9.499, 5.711], [0.872, 10.121, 13.982], [9.182, 4.144, 17.05], [9.037, 0.778, 16.723], [3.572, 9.4, 20.673], [4.689, 7.651, 20.962], [6.054, 0.648, 22.434], [10.192, 7.593, 18.768], [3.57, 5.905, 20.674], [4.687, 0.65, 20.959], [2.237, 7.713, 18.772], [9.942, 9.446, 16.946], [7.353, 9.394, 22.063], [3.572, 2.402, 20.672], [10.336, 5.875, 16.832], [8.822, 5.897, 20.674], [6.098, 2.394, 20.476], [8.497, 0.644, 22.485], [8.134, 5.124, 15.56], [9.167, 7.576, 16.875], [2.104, 9.398, 22.067], [1.153, 5.931, 18.442], [3.248, 4.152, 22.486], [8.656, 0.363, 14.816], [4.95, 4.235, 18.846], [8.497, 4.143, 22.484], [4.687, 4.153, 20.96], [8.502, 7.646, 22.491], [7.349, 2.394, 22.06], [9.371, 9.419, 13.61], [7.422, 0.257, 17.746], [7.729, 8.418, 12.576], [2.101, 2.401, 22.062], [3.481, 7.772, 17.21], [0.805, 4.151, 22.436], [8.824, 9.394, 20.673], [1.021, 9.468, 18.315], [10.31, 2.444, 16.689], [9.941, 7.646, 20.965], [9.937, 4.146, 20.96], [0.852, 9.389, 20.483], [7.352, 5.895, 22.063], [2.15, 0.596, 18.385], [6.042, 9.407, 18.28], [3.253, 7.653, 22.493], [1.187, 2.33, 18.344], [7.382, 7.567, 17.786], [10.13, 0.77, 18.737], [7.559, 4.447, 18.209], [6.1, 9.392, 20.479], [6.06, 7.646, 22.436], [3.625, 4.178, 17.275], [2.412, 2.74, 16.721], [6.055, 4.149, 22.434], [2.101, 5.901, 22.066], [2.248, 4.196, 18.772], [0.848, 2.394, 20.478], [5.35, 5.496, 16.551], [6.5, 3.96, 15.59], [6.1, 5.896, 20.478], [2.101, 8.961, 16.564], [0.85, 5.895, 20.48], [10.22, 4.155, 18.804], [9.022, 7.96, 14.964], [3.248, 0.652, 22.484], [8.821, 2.393, 20.67], [4.918, 9.125, 16.713], [0.81, 7.645, 22.441], [0.806, 0.65, 22.435], [5.02, 0.55, 18.831], [6.241, 5.913, 18.371], [4.932, 7.565, 18.804], [9.938, 0.645, 20.961], [1.196, 2.644, 14.856], [7.782, 2.594, 16.462], [3.001, 1.287, 14.095], [2.92, 10.091, 12.127], [2.66, 5.944, 16.838], [4.186, 2.85, 13.075], [7.403, 1.498, 13.078], [3.509, 0.641, 16.451], [6.162, 3.351, 13.792], [2.024, 8.051, 14.012], [8.118, 6.379, 13.645], [6.324, 2.255, 18.289], [5.079, 2.839, 16.534], [2.479, 8.559, 10.54]]}, "notes_on_the_results": {"known_limit": "Where our DFT code holds a lanthanide's 4f shell in the core, it uses pslibrary's PAW files with an added f projector. That projector was set by agreement with VASP, so a repeat in VASP isn't wholly independent. "}, "run_times": ["melt and quench of 2 cells with the learned potential PET-MAD, 64 runs (158 atoms): 2,491 to 6,196 s each on 4 vCPUs (AMD EPYC, Intel Xeon).", "r²SCAN relaxation in our DFT code, 127 runs (158 atoms): 100 to 1,220 s each on 16 vCPUs (AMD EPYC, Intel Xeon).", "HSE06 single point in our DFT code, 4 runs (158 atoms): 748 to 918 s each on 16 vCPUs (Intel Xeon)."]}